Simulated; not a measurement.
{"material": "amorphous Hf₀.₆La₀.₄O₁.₃₁N₀.₃₃ on GaN", "family": "amorphous insulators on GaN and silicon carbide", "design": {"channel": "GaN", "host": "Hf", "guest": "La", "share": 0.4, "nitrogen": 0.2}, "what": "one cell of amorphous Hf₀.₆La₀.₄O₁.₃₁N₀.₃₃", "formula": "Hf23La15N13O49", "method": "Quenched from the melt with the learned potential PET-MAD, which also gave the vibrations, and relaxed with its cell in r²SCAN (our DFT code). The gap with vibrations is from one snapshot, so its difference from the gap at rest is noisy. A gap is at Γ. It passes over one filled level for every 20 anions, and up to as many empty ones that are spread over fewer than ten atoms. The optical permittivity is from r²SCAN in VASP.", "check_against_measurements": {"summary": "Barriers for holes were compared with 18 photoemission values from three groups, mostly of simple oxides on GaN. A change of insulator within one group's values was 0.63 eV off, against 1.03 eV for predicting no change, but among the metal oxides alone it was hardly better than predicting no change. Barriers for electrons failed the same check (1.6 eV off, no better than no change), and oxynitrides, the interface's own dipole and the other properties are unchecked.", "properties": {"barrier for holes": {"bar": "missed, with an error in a change of 0.63 eV, where 0.5 was allowed and predicting no change gives 1.03", "least_change_taken_as_resolved": "0.65 eV"}}, "failed": {"barrier for electrons": "an error in a change of 1.63 eV, against a bar of 0.50 and 1.60 for predicting no change"}}, "known_limit": "Against 12 measured cases on GaN and SiC, ten of this method's conduction edges were within about 0.8 eV, as often high as low. MgO's was about 3 eV too low, and that of an oxide of Al and Ti 1.5 eV too high. So a change in the barrier for electrons between insulators was no better than predicting none.", "caveats": ["By our own rule, a cell is partly crystallised if its cations' strongest Bragg peak is over half a perfect crystal's. Glassy ones have 0.15 to 0.4 of it, and some lie between.", "The hybrid's gaps of these glasses can miss those of real films by about 2 eV either way. Silica's is 9.9 eV against a measured 8.9 (Afanas'ev and Stesmans, 2000), and MgO's barriers on GaN are 2.3 eV for holes and 0.1 for electrons, against a measured 1.2 and 2.8 (Supardan and colleagues, 2019)."], "quench_ps": 14.1, "partly_crystallised": false, "density_g_cm3": 7.791, "optical_permittivity_zz": 4.623, "gap_ev": {"r2scan": 3.161, "hse06": 4.011, "dielectric_dependent_pbe0": 4.486, "dielectric_dependent_pbe0_with_vibrations": 4.413}, "cations": {"Hf": {"anions_around": 5.565, "median_bond_angstrom": 2.095}, "La": {"anions_around": 6.8, "median_bond_angstrom": 2.506}}, "largest_force_left_ev_angstrom": 0.021, "structure_from_learned_potential": {"lattice_angstrom": [[11.457, 0.0, 0.0], [0.0, 11.457, 0.0], [0.0, 0.0, 11.457]], "sites_fractional": [["Hf", 0.9002, 0.0326, 0.8892], ["Hf", 0.6644, 0.8673, 0.8287], ["Hf", 0.6366, 0.1174, 0.9613], ["La", 0.1376, 0.6484, 0.5899], ["La", 0.7251, 0.6006, 0.2799], ["O", 0.5852, 0.8902, 0.4974], ["N", 0.5944, 0.7271, 0.9069], ["Hf", 0.1962, 0.8164, 0.298], ["O", 0.862, 0.005, 0.4491], ["O", 0.1582, 0.4354, 0.1837], ["O", 0.0308, 0.7209, 0.3033], ["N", 0.5583, 0.378, 0.3643], ["O", 0.8998, 0.3483, 0.6986], ["Hf", 0.5932, 0.3244, 0.1999], ["O", 0.3147, 0.5519, 0.6402], ["O", 0.6728, 0.4541, 0.122], ["O", 0.3317, 0.4976, 0.3283], ["O", 0.7804, 0.4998, 0.8994], ["La", 0.3673, 0.5569, 0.1344], ["N", 0.3148, 0.7705, 0.4237], ["La", 0.7126, 0.4161, 0.722], ["O", 0.1008, 0.4904, 0.4581], ["Hf", 0.2731, 0.3841, 0.6851], ["N", 0.2388, 0.9362, 0.1712], ["Hf", 0.0097, 0.3724, 0.5551], ["O", 0.0114, 0.9534, 0.0145], ["La", 0.0469, 0.048, 0.5485], ["Hf", 0.9167, 0.8208, 0.7172], ["O", 0.5305, 0.9075, 0.2152], ["O", 0.2103, 0.6976, 0.8088], ["O", 0.6561, 0.5498, 0.5789], ["O", 0.4951, 0.7221, 0.6442], ["O", 0.9899, 0.6648, 0.7481], ["La", 0.4241, 0.1858, 0.472], ["N", 0.9092, 0.4941, 0.2179], ["La", 0.3659, 0.1039, 0.1564], ["Hf", 0.9234, 0.8447, 0.3862], ["O", 0.4372, 0.3938, 0.7578], ["O", 0.7921, 0.7349, 0.4244], ["O", 0.0942, 0.2352, 0.6341], ["Hf", 0.2146, 0.3748, 0.3544], ["O", 0.0549, 0.2743, 0.4028], ["O", 0.5606, 0.6892, 0.3924], ["O", 0.7866, 0.1, 0.0481], ["O", 0.5472, 0.9616, 0.7284], ["Hf", 0.0556, 0.5914, 0.1798], ["Hf", 0.3147, 0.121, 0.8219], ["La", 0.3919, 0.9023, 0.6332], ["O", 0.5721, 0.157, 0.1389], ["O", 0.2731, 0.9564, 0.8263], ["Hf", 0.921, 0.3388, 0.2938], ["O", 0.2485, 0.5112, 0.9524], ["N", 0.1082, 0.4594, 0.7101], ["Hf", 0.4703, 0.8484, 0.3706], ["N", 0.9646, 0.9961, 0.727], ["O", 0.8516, 0.3776, 0.4653], ["O", 0.9456, 0.2026, 0.9019], ["O", 0.6568, 0.2547, 0.6092], ["O", 0.2018, 0.1658, 0.0598], ["La", 0.7202, 0.0471, 0.2481], ["Hf", 0.9005, 0.803, 0.0517], ["La", 0.7027, 0.0369, 0.6004], ["N", 0.3844, 0.341, 0.0806], ["O", 0.6306, 0.128, 0.418], ["O", 0.732, 0.0609, 0.8222], ["O", 0.587, 0.9503, 0.9808], ["Hf", 0.654, 0.727, 0.5534], ["La", 0.0619, 0.0635, 0.1809], ["Hf", 0.0924, 0.5771, 0.8703], ["La", 0.8504, 0.3432, 0.0275], ["O", 0.3926, 0.9981, 0.4357], ["N", 0.2271, 0.2772, 0.8437], ["O", 0.2947, 0.2229, 0.3121], ["O", 0.2151, 0.6823, 0.1812], ["N", 0.8382, 0.8522, 0.8941], ["N", 0.0272, 0.6768, 0.0208], ["O", 0.2997, 0.3474, 0.5169], ["O", 0.3524, 0.1253, 0.6574], ["O", 0.3754, 0.7474, 0.0038], ["Hf", 0.0453, 0.3009, 0.7995], ["Hf", 0.6925, 0.2946, 0.4404], ["Hf", 0.2061, 0.3402, 0.0284], ["La", 0.447, 0.5439, 0.4827], ["N", 0.7488, 0.8245, 0.6691], ["O", 0.641, 0.2935, 0.9239], ["O", 0.9841, 0.2497, 0.1592], ["O", 0.5136, 0.5094, 0.9498], ["N", 0.7554, 0.2669, 0.265], ["O", 0.0054, 0.8205, 0.5534], ["Hf", 0.4695, 0.3418, 0.9228], ["Hf", 0.6685, 0.5896, 0.9944], ["O", 0.7726, 0.6945, 0.1014], ["Hf", 0.523, 0.8054, 0.0617], ["O", 0.0811, 0.9449, 0.3639], ["La", 0.1968, 0.8394, 0.9824], ["La", 0.4095, 0.6318, 0.8162], ["O", 0.8768, 0.8974, 0.2145], ["O", 0.0407, 0.4113, 0.9467], ["O", 0.4541, 0.1533, 0.9192], ["O", 0.5549, 0.6561, 0.1457]]}, "structure_after_r2scan": {"lattice_angstrom": [[11.682, 0.134, 0.318], [0.134, 11.52, 0.055], [0.318, 0.055, 11.342]], "sites_fractional": [["Hf", 0.8958, 0.0315, 0.8869], ["Hf", 0.6643, 0.8691, 0.8367], ["Hf", 0.6362, 0.1153, 0.9699], ["La", 0.1508, 0.6473, 0.5854], ["La", 0.7294, 0.5985, 0.2855], ["O", 0.5906, 0.8946, 0.4942], ["N", 0.5896, 0.7303, 0.9122], ["Hf", 0.195, 0.8152, 0.2911], ["O", 0.8584, 0.0036, 0.4466], ["O", 0.1591, 0.4424, 0.1906], ["O", 0.0314, 0.7193, 0.305], ["N", 0.5806, 0.377, 0.3775], ["O", 0.9039, 0.379, 0.6945], ["Hf", 0.6153, 0.3202, 0.2119], ["O", 0.3252, 0.5451, 0.6364], ["O", 0.6733, 0.4583, 0.1305], ["O", 0.351, 0.4852, 0.3175], ["O", 0.7718, 0.5025, 0.902], ["La", 0.3582, 0.5498, 0.123], ["N", 0.3092, 0.7666, 0.4135], ["La", 0.7154, 0.423, 0.7233], ["O", 0.1134, 0.4929, 0.4505], ["Hf", 0.2791, 0.3783, 0.6881], ["N", 0.24, 0.9357, 0.1624], ["Hf", 0.0159, 0.3775, 0.5464], ["O", 0.0067, 0.9508, 0.0084], ["La", 0.0409, 0.0439, 0.5408], ["Hf", 0.9129, 0.8169, 0.7149], ["O", 0.5127, 0.9084, 0.2226], ["O", 0.2138, 0.6947, 0.8021], ["O", 0.6509, 0.5551, 0.5849], ["O", 0.4884, 0.7313, 0.6466], ["O", 0.9977, 0.6681, 0.745], ["La", 0.427, 0.1833, 0.4778], ["N", 0.9113, 0.4957, 0.2164], ["La", 0.3704, 0.1057, 0.1516], ["Hf", 0.921, 0.8408, 0.3874], ["O", 0.4318, 0.395, 0.7709], ["O", 0.7911, 0.7325, 0.425], ["O", 0.0729, 0.2302, 0.6259], ["Hf", 0.2271, 0.3735, 0.3497], ["O", 0.0681, 0.2793, 0.3905], ["O", 0.5619, 0.6938, 0.3971], ["O", 0.782, 0.0868, 0.0524], ["O", 0.5503, 0.965, 0.7375], ["Hf", 0.0568, 0.5942, 0.1795], ["Hf", 0.3058, 0.1302, 0.8481], ["La", 0.3925, 0.914, 0.6576], ["O", 0.5721, 0.1597, 0.1539], ["O", 0.2698, 0.966, 0.8292], ["Hf", 0.9395, 0.3388, 0.2817], ["O", 0.2314, 0.5066, 0.9514], ["N", 0.1159, 0.4583, 0.7008], ["Hf", 0.4647, 0.8479, 0.382], ["N", 0.9603, 0.9895, 0.7221], ["O", 0.8649, 0.3724, 0.4563], ["O", 0.9326, 0.2045, 0.8918], ["O", 0.6832, 0.2532, 0.6174], ["O", 0.2153, 0.1511, 0.0317], ["La", 0.716, 0.0333, 0.2536], ["Hf", 0.8939, 0.8004, 0.0511], ["La", 0.7021, 0.0343, 0.6039], ["N", 0.3589, 0.3369, 0.0709], ["O", 0.6354, 0.1318, 0.4233], ["O", 0.7303, 0.0588, 0.8267], ["O", 0.5781, 0.9518, 0.9924], ["Hf", 0.6506, 0.7328, 0.5569], ["La", 0.0658, 0.0593, 0.1655], ["Hf", 0.0906, 0.5753, 0.8662], ["La", 0.8471, 0.3514, 0.023], ["O", 0.3873, 0.9944, 0.4634], ["N", 0.2064, 0.2795, 0.84], ["O", 0.3091, 0.2182, 0.314], ["O", 0.2107, 0.6857, 0.17], ["N", 0.8345, 0.8524, 0.8949], ["N", 0.0245, 0.679, 0.0194], ["O", 0.3017, 0.3455, 0.5148], ["O", 0.3551, 0.1536, 0.6777], ["O", 0.3693, 0.7425, 0.9924], ["Hf", 0.0378, 0.3058, 0.7915], ["Hf", 0.7109, 0.288, 0.4456], ["Hf", 0.1854, 0.3343, 0.0272], ["La", 0.4537, 0.5407, 0.4737], ["N", 0.7468, 0.821, 0.6726], ["O", 0.6422, 0.2914, 0.9428], ["O", 0.0224, 0.2632, 0.1359], ["O", 0.513, 0.5069, 0.9576], ["N", 0.7759, 0.2639, 0.2579], ["O", 0.0019, 0.8178, 0.5471], ["Hf", 0.4722, 0.3402, 0.9309], ["Hf", 0.6593, 0.5944, 0.0021], ["O", 0.7684, 0.6911, 0.1026], ["Hf", 0.5022, 0.8063, 0.0637], ["O", 0.0748, 0.9441, 0.3512], ["La", 0.1926, 0.8303, 0.9758], ["La", 0.4106, 0.6234, 0.8105], ["O", 0.8703, 0.8902, 0.2159], ["O", 0.0256, 0.4178, 0.939], ["O", 0.4552, 0.1545, 0.9269], ["O", 0.5412, 0.6604, 0.147]]}, "run_times": ["r²SCAN and HSE06 on the channel's crystal in our DFT code (4 atoms): 11 s on 16 vCPUs (Intel Xeon).", "melt, quench and vibrations of the glass with PET-MAD, 6 runs (100 atoms): 1,857 to 4,046 s each on 4 vCPUs (AMD EPYC).", "r²SCAN relaxation of the glass in our DFT code, 6 runs (100 atoms): 203 to 809 s each on 16 vCPUs (Intel Xeon).", "levels of the glass in our DFT code, once with HSE06 and twice with dielectric-dependent PBE0, 6 runs (100 atoms): 715 to 841 s each on 16 vCPUs (Intel Xeon).", "melt and quench of the insulator on the channel with PET-MAD, 10 runs (282 atoms): 498 to 2,034 s each on 16 vCPUs (AMD EPYC, Intel Xeon).", "r²SCAN relaxation of the stack in our DFT code, 10 runs (372 atoms): 534 to 1,043 s each on 16 vCPUs (AMD EPYC, Intel Xeon)."]}